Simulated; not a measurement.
{"formula": "Sr3Ru2O9", "space_group": "P-1", "property": "vacancy", "of": {"defect": "O vacancy", "charge": 0}, "method": {"name": "r²SCAN supercell, relaxed in a fixed cell", "program": "dft", "known_error": "In 25 pure metals the vacancy's energy was 0.3 eV from the measured one on average and up to 1.1 eV off, and O's in twelve oxides 0.8 eV and up to 1.9; no alloy or metallic compound was checked, and of magnetic compounds only two oxides, whose O vacancies were 0.3 and 0.9 eV too high."}, "notes": ["Only the neutral defect was calculated, though in a crystal with a gap a charged one may cost less.", "An element's sites are numbered in the order in which the structure lists them.", "The remaining notes are on the crystal's structure and ground state.", "r²SCAN can choose the wrong magnetic order, or give one to a crystal that really has none."], "caution": "The crystal's structure or ground state is in some doubt; see the notes after the results.", "values": {"formation_energy_with_its_atom_put_in_its_element_eV": null, "element_as": null, "change_of_net_moment_muB": null}, "structure": {"cell": {"a": 6.968, "b": 8.129, "c": 14.151, "alpha": 80.18, "beta": 85.46, "gamma": 81.07}, "sites": [["Sr", "2i", 0.0987, 0.2679, 0.1967], ["Sr", "2i", 0.1106, 0.2461, 0.6912], ["Sr", "2i", 0.2526, 0.0171, 0.4409], ["Sr", "2i", 0.2593, 0.0337, 0.9435], ["Sr", "2i", 0.3869, 0.5115, 0.3785], ["Sr", "2i", 0.394, 0.5069, 0.8783], ["Ru", "2i", 0.1404, 0.6523, 0.5819], ["Ru", "2i", 0.1435, 0.658, 0.077], ["Ru", "2i", 0.3447, 0.8404, 0.1852], ["Ru", "2i", 0.3467, 0.8442, 0.6829], ["O", "2i", 0.0293, 0.7489, 0.4734], ["O", "2i", 0.039, 0.7675, 0.968], ["O", "2i", 0.0398, 0.4493, 0.3418], ["O", "2i", 0.0623, 0.8574, 0.1417], ["O", "2i", 0.0635, 0.8711, 0.6399], ["O", "2i", 0.0693, 0.4395, 0.8701], ["O", "2i", 0.2629, 0.8475, 0.3087], ["O", "2i", 0.2678, 0.883, 0.8003], ["O", "2i", 0.2752, 0.4487, 0.5518], ["O", "2i", 0.2829, 0.4582, 0.0574], ["O", "2i", 0.2902, 0.6059, 0.2041], ["O", "2i", 0.2978, 0.6114, 0.7087], ["O", "2i", 0.3571, 0.0477, 0.1194], ["O", "2i", 0.3768, 0.0406, 0.6058], ["O", "2i", 0.3807, 0.751, 0.5502], ["O", "2i", 0.3879, 0.223, 0.3004], ["O", "2i", 0.3933, 0.7693, 0.0487], ["O", "2i", 0.3954, 0.2254, 0.7927]], "relaxed_in": "r²SCAN", "starting_structure": "a calculated one from the Alexandria database"}, "ground_state": {"method": "r²SCAN", "program": "dft", "energy_above_hull_meV_per_atom": 19, "magnetic_order": "ferrimagnetic"}, "notes_on_the_results": {"notes": ["Its energy isn't settled. Of the 74 atoms over 5.0 Å away, it moves 5 by more than the 0.5 Å that is allowed. The largest such move is O's 1.13 Å, so the supercell may be too small for it, or the crystal unstable. It changes the moments of atoms over 5.0 Å away by up to 0.4 μB, so the supercell has left the crystal's magnetic state. In a supercell of 112 atoms that repeats every 9.9 Å, the calculation gave 1.10 eV for the vacancy on O10, against O₂ molecules. The vacancy is set against the supercell relaxed without it, which lies 0.07 eV under the undistorted crystal. A lone vacancy's energy in this crystal may be very different, so nothing here counts as a value. A learned potential (PET-OMat) gave DFT its first guess.", "The remaining notes are on the crystal's structure and ground state.", "The crystal's relaxation began in space group R-3c with 28 atoms in the primitive cell, and didn't keep that symmetry.", "Its opposed Ru moments are equal, as in an antiferromagnet, and it counts as ferrimagnetic only because no symmetry relates their sites.", "Against the structure on which the magnetic orders were first compared, the lowest one's relaxation strains the crystal by up to 9.2% and shifts atoms by up to 0.59 Å.", "Without a U, the gap in r²SCAN of a compound with moments on an open d shell can be several times too narrow.", "The ground state leaves out spin–orbit coupling, which is strong on Ru, and can change or remove the moments, and with them the order and any gap."]}, "run_times": {"this_property": ["The learned potential PET-OMat, relaxations of a supercell with a vacancy (111 atoms, 18 defect positions): 10 min on 16 vCPUs (AMD EPYC).", "r²SCAN relaxation in a fixed cell, 28 runs (8 k-points, spin-polarised): from 5.5 min (111 atoms, 10 steps) to 29 min (111 atoms, 35 steps) on 16 vCPUs (Intel Xeon), summing to 5.5 h.", "r²SCAN single point, 38 runs (spin-polarised): from 41 s (56 atoms, 16 k-points) to 14 min (111 atoms, 32 k-points) on 16 vCPUs, summing to 2.5 h.", "Together these used 130 vCPU-hours.", "Its runs, timed or not, include those on the perfect crystal, but not any shared ones behind its element's energy."]}}